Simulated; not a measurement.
{"formula": "Sc3Pt3CuGe2", "space_group": "P-62m", "property": "relaxed structure and formation energy", "method": {"name": "r²SCAN", "program": "dft", "known_error": "On alloys and other crystals with few anions or none in our tests, it missed measured formation enthalpies by 0.05 eV per atom and volumes by 1.5% on average. Its competing phases and elements may have used any of our builds. Put on one zero, their energies agreed within 0.13 meV per atom in nine of ten, but about one magnetic run in fifty ended in another state."}, "notes": ["A learned potential took the relaxation's first steps, and DFT finished it. No distortion of lower symmetry was looked for, except any that an order of spins or orbitals brings, so the crystal may be unstable against one.", "The values with spin–orbit coupling rest on a further run, with no atom moved. All the others leave it out.", "The hull is built from a list of measured and predicted phases of these elements, in the same method. Most of those were relaxed by a learned potential and then loosely by DFT, which in a few left the potential's cell as it was.", "In our tests the cohesive energies of 22 transition metals missed by 0.4 eV per atom on average, and a compound carries its elements' errors in proportion.", "The states at the Fermi level are averaged over about 0.1 eV.", "The formation energy is relative to hcp Sc (ferromagnetic in r²SCAN, unlike the real metal; the moments lower that metal by about 40 meV per Sc atom), fcc Pt, fcc Cu and diamond Ge.", "Our list of phases has no other structure of this formula, so none was compared."], "structure": {"cell": {"a": 6.597, "c": 3.97}, "sites": [["Sc", "3f", 0.4062, 0, 0], ["Pt", "3g", 0.7547, 0, 0.5], ["Cu", "1a", 0, 0, 0], ["Ge", "2d", "1/3", "2/3", 0.5]], "relaxed_in": "r²SCAN", "before_relaxation": {"source": "a guess, made by putting other elements into another crystal's structure, and relaxing or resizing it with learned potentials", "space_group": "P-62m", "cell": {"a": 6.593, "c": 3.983}, "sites": [["Sc", "3f", 0.4018, 0, 0], ["Pt", "3g", 0.7518, 0, 0.5], ["Cu", "1a", 0, 0, 0], ["Ge", "2d", "1/3", "2/3", 0.5]]}}, "values": {"formation_energy_eV_per_atom": -1.037, "energy_above_hull_meV_per_atom": 22, "cohesive_energy_eV_per_atom": 5.57, "band_gap_eV": 0.0, "states_at_fermi_level_per_eV_per_atom": 0.43, "unenhanced_sommerfeld_coefficient_mJ_per_K2_per_mol_of_atoms": 1.02, "density_g_per_cm3": 10.31, "volume_Å3_per_atom": 16.63, "magnetic_order": "none", "formation_energy_with_spin_orbit_eV_per_atom": -1.028, "band_gap_with_spin_orbit_eV": 0.0, "states_at_fermi_level_with_spin_orbit_per_eV_per_atom": 0.46, "dimensions_of_bonding": 3, "is_polar": false, "nearest_neighbours_Å": {"Pt–Ge": 2.54, "Pt–Cu": 2.56, "Sc–Cu": 2.68}, "neighbours": {"Sc": "1 Cu at 2.68 Å, 4 Ge at 2.82 Å, 6 Pt (2 at 3.04 and 4 at 3.07 Å) and 4 Sc at 3.47 Å", "Pt": "2 Ge at 2.54 Å, 2 Cu at 2.56 Å, 2 Pt at 2.80 Å and 6 Sc (2 at 3.04 and 4 at 3.07 Å)", "Cu": "6 Pt at 2.56 Å and 3 Sc at 2.68 Å", "Ge": "3 Pt at 2.54 Å and 6 Sc at 2.82 Å"}, "shortest_distances_of_other_pairs_Å": {"Ge–Ge": 3.81, "Cu–Cu": 3.97}, "lowest_mixture_of_other_formulas": [{"formula": "ScPtGe", "space_group": "Pnma", "share_of_atoms": 0.667, "formation_energy_eV_per_atom": -1.149, "structure_is_from": "the Materials Project"}, {"formula": "ScPt", "space_group": "Cmcm", "share_of_atoms": 0.222, "formation_energy_eV_per_atom": -1.32, "structure_is_from": "OQMD"}, {"formula": "Cu", "share_of_atoms": 0.111}], "energy_above_that_mixture_meV_per_atom": 22}, "notes_on_the_results": {"notes": ["The ScPt in the mixture lies 15 meV per atom below a measured form, which is in space group Pm-3m (COD 1523662).", "The relaxed crystal is itself among the listed phases, one built by analogy with a form of Sc₃CuAl₃Ge₂.", "No lower state came from starting with parallel or opposed spins."]}, "run_times": {"relaxation_and_ground_state": ["The learned potential PET-MAD, first guess at the structure, which DFT may not use (9 atoms): 15 s on 4 vCPUs (AMD EPYC).", "r²SCAN single point, 11 runs: from 12 s (9 atoms, 243 k-points, light settings) to 38 s (18 atoms, 135 k-points, spin-polarised, light settings) on 4 vCPUs (AMD EPYC), summing to 3.5 min.", "r²SCAN single point, 3 runs (18 atoms, spin-polarised, light settings): from 23 s to 27 s (both of those: 180 k-points) on 16 vCPUs (AMD EPYC), summing to 77 s.", "r²SCAN relaxation (9 atoms, 360 k-points, 5 steps): 28 s on 4 vCPUs (AMD EPYC).", "r²SCAN single point with band energies (9 atoms, 360 k-points, bands at 144 k-points): 33 s on 4 vCPUs (AMD EPYC).", "r²SCAN single point with density of states (9 atoms, 200 k-points, 1,600-point k-mesh for the density of states): 22 s on 4 vCPUs (AMD EPYC).", "r²SCAN+SOC single point with density of states (9 atoms, 200 k-points, 1,600-point k-mesh for the density of states): 28 s on 16 vCPUs (AMD EPYC).", "Together these used 48 vCPU-minutes."]}}